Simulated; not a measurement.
{"formula": "CsAg7S4", "space_group": "P4/n", "property": "Bader charges", "method": {"name": "r²SCAN, with Bader's analysis of the density", "program": "our DFT code", "known_error": "In our tests on over 100 crystals, our DFT code's and VASP's mean charges of an element differed by 0.01 e in the median, and by about 0.3 e at most, in perchlorates, where our DFT code's match a calculation with all the electrons."}, "notes": ["A Bader charge is not an oxidation state: in a salt it's usually smaller, and in an alloy it also counts how the atoms share the space.", "Our own script averages the atoms' charges, and gives any maximum of the density on a bond between two like atoms of a non-metal or metalloid to those atoms.", "The remaining notes are on the crystal's structure and ground state.", "r²SCAN puts Cu's and Ag's filled d levels too high, so such a compound's gap is typically 0.6 to 1.1 eV too narrow, and can close."], "values": {"mean_charges_e": {"Cs": 0.82, "Ag": 0.33, "S": -0.79}, "mean_basin_volumes_Å3": {"Cs": 35.4, "Ag": 19.3, "S": 23.9}}, "structure": {"origin_choice": 2, "cell": {"a": 11.223, "c": 8.444}, "sites": [["Cs", "2c", 0.25, 0.25, 0.1176], ["Cs", "2c", 0.25, 0.25, 0.6219], ["Ag", "4d", 0, 0, 0], ["Ag", "8g", 0.0198, 0.5395, 0.6614], ["Ag", "8g", 0.109, 0.7101, 0.387], ["Ag", "8g", 0.1148, 0.7315, 0.8796], ["S", "8g", 0.0048, 0.8048, 0.6274], ["S", "8g", 0.011, 0.8103, 0.1355]], "relaxed_in": "r²SCAN", "starting_structure": "a measured one from the Crystallography Open Database"}, "ground_state": {"method": "r²SCAN", "program": "our DFT code", "energy_above_hull_meV_per_atom": 6, "magnetic_order": "none"}, "run_times": {"this_property": ["Our DFT code, r²SCAN single point with Bader charges (48 atoms, 54 k-points): 86 s on 16 vCPUs (Intel Xeon)."]}}